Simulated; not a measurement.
{"formula": "BaGa4O7", "space_group": "P6_3/m", "property": "refractive index and optical absorption", "method": {"name": "r²SCAN by independent particles, moved to HSE06's gap, without excitons, local fields, phonons or spin–orbit coupling", "program": "dft", "known_error": "In our tests on 54 crystals with direct gaps over 1.2 eV, it missed the refractive index measured below the gap by 3% on average, while Abbe numbers were about a quarter too high, and absorption near the edge was often only half the measured."}, "notes": ["The remaining notes are on the crystal's structure and ground state.", "The gap in r²SCAN is typically 20 to 30% too narrow, by our tests."], "caution": "The crystal's structure or ground state is in some doubt; see the notes after the results.", "values": {"refractive_index_at_long_wavelengths": 1.82, "electronic_permittivity": 3.32, "refractive_index_at_589_nm": 1.85, "birefringence_at_long_wavelengths": 0.005, "birefringence_at_589_nm": 0.005, "abbe_number": 46, "onset_of_direct_absorption_at_1_per_μm_eV": 5.01, "onset_above_band_gap_eV": 0.12, "onset_of_direct_absorption_at_10_per_μm_eV": 5.71, "direct_absorption_at_589_nm_per_μm": 0, "efficiency_of_an_ideal_solar_cell_0.5_μm_thick_by_direct_absorption_percent": 0.0}, "structure": {"cell": {"a": 5.08, "c": 13.708}, "sites": [["Ba", "2c", "1/3", "2/3", 0.25], ["Ga", "4e", 0, 0, 0.115], ["Ga", "4f", "1/3", "2/3", 0.5067], ["O", "2a", 0, 0, 0.25], ["O", "12i", 0.0076, 0.3557, 0.081]], "relaxed_in": "r²SCAN", "starting_structure": "a guess, made by putting other elements into another crystal's structure, and relaxing or resizing it with learned potentials"}, "ground_state": {"method": "r²SCAN", "program": "dft", "energy_above_hull_meV_per_atom": 0, "magnetic_order": "none"}, "notes_on_the_results": {"notes": ["Every transition is moved up by 1.09 eV, which makes the least direct gap 4.95 eV, as in HSE06. The band gap in HSE06 is 4.89 eV, and without phonons nothing is absorbed between the two.", "The transition across r²SCAN's least direct gap, at Γ, is allowed: its Kane energy 2|p|²/m is 2.17 eV, as a mean over polarisations (3.3 across c and 0.00 along c). That is summed over the 2 transitions within about 0.03 eV of the lowest. Another strong transition lies only 0.10 eV higher, and isn't counted.", "The polarisations' onsets lie close together: their spread, from where one reaches 1 per μm to where all do, is 0.07 eV.", "Up to 12 eV, the mean ε₂, smoothed, has peaks of 3.1 at 8.5 eV and 3.9 at 10.8 eV.", "The onsets share the error of HSE06's gap. In our tests on crystals other than halides to which it gave 4 to 6 eV, HSE06 missed 14 measured band gaps by 0.4 eV on average, nearly always too narrow, and 28 edges of absorption by as much, either way.", "The remaining notes are on the crystal's structure and ground state.", "Learned potentials relaxed some other structures of this formula and put them higher, and DFT didn't calculate them, so one may still be lower."]}, "run_times": {"this_property": ["HSE06 single point with band energies (24 atoms, 32 k-points, bands at 1 k-point): 53 s on 16 vCPUs (AMD EPYC).", "r²SCAN single point with independent-particle optics, 2 runs (24 atoms, 72 k-points): 27 s (1 k-point for the optics, 51 empty bands) and 19 min (78 empty bands) on 4 vCPUs (AMD EPYC).", "Together these used 92 vCPU-minutes."]}}